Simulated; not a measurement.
{"formula": "Sr3RhCu3", "space_group": "C2/m", "property": "electric field gradients and quadrupole couplings", "method": {"name": "r²SCAN", "program": "dft", "known_error": "In our tests on 74 crystals, 83 quadrupole couplings of various elements lay typically 10% from the measured ones, and within 25% four times in five, though small ones can be far off."}, "notes": ["The gradients are for atoms at rest. Vzz is the tensor's principal value of largest size. A coupling is the size of eQVzz/h, for the isotope's tabulated quadrupole moment Q (Stone, IAEA, INDC(NDS)-0833, 2021). A site's number counts its element's sites in the structure's order."], "caution": "Some of these results are doubtful; see the notes after them.", "values": {"sites": {"Sr1": {"Vzz_1e21_V_per_m2": -5.41, "asymmetry": 0.83, "isotope": "87Sr", "quadrupole_coupling_size_MHz": 39.9, "highest_NQR_line_MHz": 6.26}, "Sr2": {"Vzz_1e21_V_per_m2": -2.61, "asymmetry": 0.09, "isotope": "87Sr", "quadrupole_coupling_size_MHz": 19.2, "highest_NQR_line_MHz": 3.2}, "Sr3": {"Vzz_1e21_V_per_m2": 2.63, "asymmetry": 0.18, "isotope": "87Sr", "quadrupole_coupling_size_MHz": 19.4, "highest_NQR_line_MHz": 3.22}, "Rh": {"Vzz_1e21_V_per_m2": 2.34, "asymmetry": 0.93}, "Cu1": {"Vzz_1e21_V_per_m2": 4.14, "asymmetry": 0.01, "Vzz_axis": "at 71° to its shortest bond (to Rh)", "isotope": "63Cu", "quadrupole_coupling_size_MHz": 22.0, "highest_NQR_line_MHz": 11.0}, "Cu2": {"Vzz_1e21_V_per_m2": -3.11, "asymmetry": 0.98, "isotope": "63Cu", "quadrupole_coupling_size_MHz": 16.5, "highest_NQR_line_MHz": 9.51}, "Cu3": {"Vzz_1e21_V_per_m2": -3.9, "asymmetry": 0.81, "Vzz_axis": "at 19° to its shortest bond (to Rh)", "isotope": "63Cu", "quadrupole_coupling_size_MHz": 20.7, "highest_NQR_line_MHz": 11.5}}}, "structure": {"cell": {"a": 11.254, "b": 4.291, "c": 15.266, "beta": 108.16}, "sites": [["Sr", "4i", 0.0206, 0, 0.3889], ["Sr", "4i", 0.1076, 0, 0.9208], ["Sr", "4i", 0.2467, 0, 0.2388], ["Rh", "4i", 0.2779, 0, 0.625], ["Cu", "4i", 0.2955, 0, 0.4638], ["Cu", "4i", 0.4143, 0, 0.9244], ["Cu", "4i", 0.4537, 0, 0.7715]], "relaxed_in": "r²SCAN", "starting_structure": "a calculated one from the Alexandria database"}, "ground_state": {"method": "r²SCAN", "program": "dft", "energy_above_hull_meV_per_atom": 69, "magnetic_order": "none"}, "notes_on_the_results": {"notes": ["By Löwdin's projections, Cu1's d orbitals hold 9.74 electrons, and dxy + dx²−y² − (dxz + dyz)/2 − dz² is −0.03, with z along the axis of Vzz; Cu2's d orbitals hold 9.79 electrons, and dxy + dx²−y² − (dxz + dyz)/2 − dz² is 0.00, with z along the axis of Vzz; Cu3's d orbitals hold 9.76 electrons, and dxy + dx²−y² − (dxz + dyz)/2 − dz² is +0.03, with z along the axis of Vzz. These counts move charge from anions to cations, so they compare only between sites with like neighbours, and to about 0.03 electron. A positive imbalance makes Vzz more positive, but uneven p orbitals, which aren't counted, often outweigh it.", "At Sr1, Sr2, Sr3 and Rh, a coarser mesh of k-points may change the gradient by up to a quarter, or by 0.04 × 10²¹ V/m² where it is small.", "Where the asymmetry is near 1, Vzz's sign and axis say little."]}, "run_times": {"this_property": ["r²SCAN single point with electric field gradients, 2 runs (14 atoms): 16 s (288 k-points) and 41 s (640 k-points) on 16 vCPUs (AMD EPYC).", "r²SCAN single point (14 atoms, 288 k-points): 34 s on 16 vCPUs (AMD EPYC).", "Together these used 24 vCPU-minutes."]}}